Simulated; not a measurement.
{"series": "Ions by the loss of Cl from MCl2(tmeda), in the gas", "what_changes": "the central atom, M", "about": "These values are gathered from the members' own records, and the series may have further members that aren't given here. A pair of members is compared in the methods that have both. The methods disagree on it if two put it in opposite orders, each by more than any stated margin, and it's otherwise too close to tell if one is within that margin. Signs are counted likewise. A percentage is null where the mean size is within the margin. Agreement between methods doesn't show that they're right.", "quantities": [{"quantity": "the threshold at 0 K of dissociative attachment, with the electron on what is lost, in eV", "methods_and_checks": ["A threshold is the least energy that an electron has to bring for the parts at rest, with no barrier or resonance calculated, and a negative one means that the step gives out energy. Single points in PySCF, in a triple-zeta basis with diffuse functions (quadruple zeta for CCSD(T)), on ωB97X-D3(BJ) structures, with a shared spin–orbit shift and, unless the value is vertical, zero-point energy. A member may never have been made. Each ion has the lowest form that any start reached. Other isomers weren't searched for, and may lie lower. Thresholds of attachment aren't checked against measurements."], "members": [{"member": "e⁻ + CoCl2(tmeda) → CoCl(tmeda) + Cl⁻", "ωB97M-V": 0.71, "PBE0-D3(BJ)": 0.84, "r²SCAN-D4": 0.66, "B2GP-PLYP-D3(BJ)": 0.48}, {"member": "e⁻ + NiCl2(tmeda) → NiCl(tmeda) + Cl⁻", "ωB97M-V": 0.11, "PBE0-D3(BJ)": 0.18, "r²SCAN-D4": 0.24, "B2GP-PLYP-D3(BJ)": -0.35}, {"member": "e⁻ + PdCl2(tmeda) → PdCl(tmeda) + Cl⁻", "ωB97M-V": -0.31, "PBE0-D3(BJ)": -0.18, "r²SCAN-D4": -0.02, "B2GP-PLYP-D3(BJ)": -0.13}, {"member": "e⁻ + PtCl2(tmeda) → PtCl(tmeda) + Cl⁻", "ωB97M-V": 0.45, "PBE0-D3(BJ)": 0.52, "r²SCAN-D4": 0.51, "B2GP-PLYP-D3(BJ)": 0.55}], "agreement": {"margin": 0.05, "all methods": {"on_each_member's_sign": {"agree": 2, "disagree": 1, "too_close_to_tell": 1}, "on_each_pair's_order": {"agree": 4, "disagree": 2}}, "PBE0-D3(BJ) against ωB97M-V": {"on_each_member's_sign": {"agree": 4, "disagree": 0}, "on_each_pair's_order": {"agree": 6, "disagree": 0}, "mean_difference": 0.1, "mean_absolute_difference_as_percent_of_the_mean_size": 25.3, "mean_absolute_difference_in_changes_between_members_as_percent_of_their_mean_size": 7.1}, "r²SCAN-D4 against ωB97M-V": {"on_each_member's_sign": {"agree": 3, "disagree": 0, "too_close_to_tell": 1}, "on_each_pair's_order": {"agree": 6, "disagree": 0}, "mean_difference": 0.108, "mean_absolute_difference_as_percent_of_the_mean_size": 33.5, "mean_absolute_difference_in_changes_between_members_as_percent_of_their_mean_size": 32.1}, "B2GP-PLYP-D3(BJ) against ωB97M-V": {"on_each_member's_sign": {"agree": 3, "disagree": 1}, "on_each_pair's_order": {"agree": 4, "disagree": 2}, "mean_difference": -0.102, "mean_absolute_difference_as_percent_of_the_mean_size": 61.4, "mean_absolute_difference_in_changes_between_members_as_percent_of_their_mean_size": 66.2}}}, {"quantity": "the threshold at 0 K of dissociative ionisation, in eV", "methods_and_checks": ["A threshold is the least energy that an electron has to bring for the parts at rest, with no barrier or resonance calculated, and a negative one means that the step gives out energy. Single points in PySCF, in a triple-zeta basis with diffuse functions (quadruple zeta for CCSD(T)), on ωB97X-D3(BJ) structures, with a shared spin–orbit shift and, unless the value is vertical, zero-point energy. A member may never have been made. Each ion has the lowest form that any start reached. Other isomers weren't searched for, and may lie lower. The check that follows covers only the members that are marked as within it. On 16 measured thresholds of dissociative ionisation (of halomethanes, three hydrides and three carbonyls), ωB97M-V is off by a mean of 0.25 eV (2.1%), which passes the limit of 3% that was set beforehand, as do its trends."], "members": [{"member": "e⁻ + CoCl2(tmeda) → CoCl(tmeda)⁺ + Cl + 2 e⁻", "ωB97M-V": 9.79, "PBE0-D3(BJ)": 9.71, "r²SCAN-D4": 9.73, "B2GP-PLYP-D3(BJ)": 9.69}, {"member": "e⁻ + NiCl2(tmeda) → NiCl(tmeda)⁺ + Cl + 2 e⁻", "ωB97M-V": 9.75, "PBE0-D3(BJ)": 9.63, "r²SCAN-D4": 9.67, "B2GP-PLYP-D3(BJ)": 9.67}, {"member": "e⁻ + PdCl2(tmeda) → PdCl(tmeda)⁺ + Cl + 2 e⁻", "ωB97M-V": 9.72, "PBE0-D3(BJ)": 9.62, "r²SCAN-D4": 9.71, "B2GP-PLYP-D3(BJ)": 9.64}, {"member": "e⁻ + PtCl2(tmeda) → PtCl(tmeda)⁺ + Cl + 2 e⁻", "ωB97M-V": 9.97, "PBE0-D3(BJ)": 9.87, "r²SCAN-D4": 9.91, "B2GP-PLYP-D3(BJ)": 9.89}], "agreement": {"margin": 0.05, "all methods": {"on_each_member's_sign": {"agree": 4, "disagree": 0}, "on_each_pair's_order": {"agree": 3, "disagree": 0, "too_close_to_tell": 3}}, "PBE0-D3(BJ) against ωB97M-V": {"on_each_member's_sign": {"agree": 4, "disagree": 0}, "on_each_pair's_order": {"agree": 4, "disagree": 0, "too_close_to_tell": 2}, "mean_difference": -0.1, "mean_absolute_difference_as_percent_of_the_mean_size": 1.0, "mean_absolute_difference_in_changes_between_members_as_percent_of_their_mean_size": 15.2}, "r²SCAN-D4 against ωB97M-V": {"on_each_member's_sign": {"agree": 4, "disagree": 0}, "on_each_pair's_order": {"agree": 3, "disagree": 0, "too_close_to_tell": 3}, "mean_difference": -0.0525, "mean_absolute_difference_as_percent_of_the_mean_size": 0.5, "mean_absolute_difference_in_changes_between_members_as_percent_of_their_mean_size": 26.6}, "B2GP-PLYP-D3(BJ) against ωB97M-V": {"on_each_member's_sign": {"agree": 4, "disagree": 0}, "on_each_pair's_order": {"agree": 3, "disagree": 0, "too_close_to_tell": 3}, "mean_difference": -0.085, "mean_absolute_difference_as_percent_of_the_mean_size": 0.9, "mean_absolute_difference_in_changes_between_members_as_percent_of_their_mean_size": 7.6}}}, {"quantity": "the threshold at 0 K of dissociative attachment, with the electron on what remains, in eV", "methods_and_checks": ["A threshold is the least energy that an electron has to bring for the parts at rest, with no barrier or resonance calculated, and a negative one means that the step gives out energy. Single points in PySCF, in a triple-zeta basis with diffuse functions (quadruple zeta for CCSD(T)), on ωB97X-D3(BJ) structures, with a shared spin–orbit shift and, unless the value is vertical, zero-point energy. A member may never have been made. Each ion has the lowest form that any start reached. Other isomers weren't searched for, and may lie lower. Thresholds of attachment aren't checked against measurements."], "members": [{"member": "e⁻ + PdCl2(tmeda) → PdCl(tmeda)⁻ (rearranged) + Cl", "note": "PdCl(tmeda)⁻ has 1 stretched or broken Pd–N bond (3.73 Å). So this value isn't comparable with an intact ion's.", "ωB97M-V": 2.39, "PBE0-D3(BJ)": 2.45, "r²SCAN-D4": 2.59, "B2GP-PLYP-D3(BJ)": 2.29}, {"member": "e⁻ + PtCl2(tmeda) → PtCl(tmeda)⁻ (rearranged) + Cl", "note": "PtCl(tmeda)⁻ has 1 stretched or broken Pt–N bond (4.19 Å). So this value isn't comparable with an intact ion's.", "ωB97M-V": 3.09, "PBE0-D3(BJ)": 3.06, "r²SCAN-D4": 3.08, "B2GP-PLYP-D3(BJ)": 2.94}], "agreement": {"margin": 0.05, "all methods": {"on_each_member's_sign": {"agree": 2, "disagree": 0}, "on_each_pair's_order": {"agree": 1, "disagree": 0}}, "PBE0-D3(BJ) against ωB97M-V": {"on_each_member's_sign": {"agree": 2, "disagree": 0}, "on_each_pair's_order": {"agree": 1, "disagree": 0}, "mean_difference": 0.015, "mean_absolute_difference_as_percent_of_the_mean_size": 1.6, "mean_absolute_difference_in_changes_between_members_as_percent_of_their_mean_size": 12.9}, "r²SCAN-D4 against ωB97M-V": {"on_each_member's_sign": {"agree": 2, "disagree": 0}, "on_each_pair's_order": {"agree": 1, "disagree": 0}, "mean_difference": 0.095, "mean_absolute_difference_as_percent_of_the_mean_size": 3.8, "mean_absolute_difference_in_changes_between_members_as_percent_of_their_mean_size": 30.0}, "B2GP-PLYP-D3(BJ) against ωB97M-V": {"on_each_member's_sign": {"agree": 2, "disagree": 0}, "on_each_pair's_order": {"agree": 1, "disagree": 0}, "mean_difference": -0.125, "mean_absolute_difference_as_percent_of_the_mean_size": 4.6, "mean_absolute_difference_in_changes_between_members_as_percent_of_their_mean_size": 7.1}}}]}